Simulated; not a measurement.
{"formula": "CaFeP2O7", "space_group": "P2_1/c", "property": "magnetic ground state among collinear orders", "method": {"name": "r²SCAN+U (U = 2.5 eV on Fe)", "program": "dft", "known_error": "On oxides and halides with a U in our tests, it told rightly whether a magnet has a net moment or is an antiferromagnet in 158 of 184, missed measured ordered moments by 0.3 μB on average, and gave an order to 10 of 11 that really have none. Its competing phases and elements may have used any of our builds. Put on one zero, their energies agreed within 0.13 meV per atom in nine of ten, but about one magnetic run in fifty ended in another state."}, "notes": ["The moments are spins alone, and a site's is that within a sphere whose radius is about 0.4 of its atom's shortest bond.", "A label such as O7 counts that element's sites, in the structure's order.", "In our tests on oxides, the gap in r²SCAN with a U missed measured ones by 0.5 eV on average, and was about as often too wide as too narrow."], "caution": "Some of these results are doubtful; see the notes after them.", "structure": {"cell": {"a": 7.395, "b": 8.741, "c": 9.12, "beta": 117.48}, "sites": [["Ca", "4e", 0.2379, 0.052, 0.3857], ["Fe", "4e", 0.2648, 0.0671, 0.8785], ["P", "4e", 0.0307, 0.7486, 0.9675], ["P", "4e", 0.4616, 0.7314, 0.2701], ["O", "4e", 0.0264, 0.106, 0.6431], ["O", "4e", 0.0542, 0.6085, 0.3844], ["O", "4e", 0.1061, 0.2336, 0.9512], ["O", "4e", 0.2494, 0.6943, 0.1103], ["O", "4e", 0.3867, 0.2382, 0.2982], ["O", "4e", 0.4504, 0.6215, 0.8536], ["O", "4e", 0.4909, 0.5913, 0.3802]], "relaxed_in": "r²SCAN+U (U = 2.5 eV on Fe)", "starting_structure": "a calculated one from the Materials Project"}, "values": {"magnetic_order": "antiferromagnetic", "kind_of_order_is_decided_in_this_method": true, "net_moment_μB_per_formula_unit": 0.0, "site_moments_μB": {"Fe": [3.49, -3.49], "O7": [0.04, -0.04]}, "list_of_orders": [{"order": "the ground state's order (spins opposed in none of the Fe–Fe pairs at 3.36 Å, none at 5.44 Å and all at 5.57 Å)", "energy_meV_per_magnetic_atom": -1.8}, {"order": "spins opposed in none of the Fe–Fe pairs at 3.36 Å, all at 5.44 Å and all at 5.57 Å", "energy_meV_per_magnetic_atom": -1.8}, {"order": "spins opposed in none of the Fe–Fe pairs at 3.36 Å, none at 5.44 Å and half at 5.57 Å", "energy_meV_per_magnetic_atom": -1.0}, {"order": "spins opposed in none of the Fe–Fe pairs at 3.36 Å, all at 5.44 Å and half at 5.57 Å", "energy_meV_per_magnetic_atom": -0.9}, {"order": "spins opposed in all of the Fe–Fe pairs at 3.36 Å, none at 5.44 Å and all at 5.57 Å", "energy_meV_per_magnetic_atom": -0.4}, {"order": "parallel spins", "energy_meV_per_magnetic_atom": 0}]}, "ground_state": {"method": "r²SCAN+U", "program": "dft", "energy_above_hull_meV_per_atom": 20}, "notes_on_the_results": {"notes": ["By their coarse meshes of k-points, the list's energies can be several meV off.", "The crystal lies 20 meV per atom above another structure of this formula, one from the Materials Project in space group P-1.", "Spins are parallel out to 5.44 Å, and opposed in all of the Fe–Fe pairs at 5.57 Å and in all at 5.61 Å. The spins form (001) layers 2.1 Å apart, two up and two down.", "This is the lowest state found from 14 collinear starts. The list's distances and energies, per Fe, are from rougher runs with fewer k-points, on the structure relaxed from parallel spins. With the full k-points, and relaxed only where that promised a gain, this state lies 1.8 meV per Fe below parallel spins. Relaxing this order promised next to no gain, so its structure is the one to which the parallel start relaxed. The list leaves out further states, from −0.5 up.", "The electrons with a U may settle in several states, and this is the lowest that a search found in this cell."]}}